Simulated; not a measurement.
{"formula": "VS2Cl2", "space_group": "C2/m", "property": "relaxed structure and formation energy", "method": {"name": "r²SCAN+rVV10", "program": "dft", "known_error": "On layered crystals in our tests, it missed measured formation enthalpies by 0.08 eV per atom and volumes by 1.9% on average. Its competing phases and elements may have used any of our builds. Put on one zero, their energies agreed within 0.13 meV per atom in nine of ten, but about one magnetic run in fifty ended in another state."}, "notes": ["A learned potential took the relaxation's first steps, and DFT finished it. No distortion of lower symmetry was looked for, except any that an order of spins or orbitals brings, so the crystal may be unstable against one.", "The hull is built from a list of measured and predicted phases of these elements, in the same method. Most of those were relaxed by a learned potential and then loosely by DFT, which in a few left the potential's cell as it was.", "In our tests the cohesive energies of 22 transition metals missed by 0.4 eV per atom on average, and a compound carries its elements' errors in proportion.", "A label such as S1 counts that element's sites, in the structure's order.", "The formation energy is relative to bcc V, orthorhombic S₈ and Cl₂ molecules.", "Our list of phases has no other structure of this formula, so none was compared.", "Its gap is called direct or indirect in the zone of the magnetic cell, which is twice as large as the crystal's primitive cell and folds its bands.", "Without a U, the gap in r²SCAN+rVV10 of a compound with moments on an open d shell can be several times too narrow.", "r²SCAN+rVV10 can choose the wrong magnetic order, or give one to a crystal that really has none."], "values": {"formation_energy_eV_per_atom": -1.086, "energy_above_hull_meV_per_atom": 39, "cohesive_energy_eV_per_atom": 3.83, "band_gap_eV": 1.41, "gap_is_direct": true, "least_direct_gap_eV": 1.41, "density_g_per_cm3": 3.0, "volume_Å3_per_atom": 20.55, "magnetic_order": "antiferromagnetic", "kind_of_order_is_decided_in_this_method": true, "net_moment_μB_per_formula_unit": 0.0, "dimensions_of_bonding": 2, "is_polar": false, "nearest_neighbours_Å": {"S–S": 1.98, "V–S": 2.41, "V–Cl": 2.44}, "neighbours": {"V": "4 S (2 at 2.41 and 2 at 2.43 Å) and 4 Cl (2 at 2.44 and 2 at 2.52 Å)", "S1": "1 S at 1.98 Å and 2 V at 2.43 Å", "S2": "1 S at 1.98 Å and 2 V at 2.41 Å", "Cl": "2 V at 2.44 and 2.52 Å (105° apart)"}, "shortest_distances_of_other_pairs_Å": {"V–V": 3.08}, "lowest_mixture_of_other_formulas": [{"formula": "VCl3", "space_group": "C2/m", "share_of_atoms": 0.533, "formation_energy_eV_per_atom": -1.696, "structure_is_by_analogy": true}, {"formula": "VS4", "space_group": "C2/c", "share_of_atoms": 0.333, "formation_energy_eV_per_atom": -0.661, "structure_is_from": "the Materials Project"}, {"formula": "S", "share_of_atoms": 0.133}], "energy_above_that_mixture_meV_per_atom": 39}, "structure": {"cell": {"a": 6.129, "b": 11.048, "c": 6.548, "beta": 112.01}, "sites": [["V", "4g", 0, 0.1394, 0], ["S", "4i", 0.1368, 0, 0.3103], ["S", "4i", 0.327, 0, 0.1236], ["Cl", "8j", 0.2229, 0.2116, 0.7694]], "relaxed_in": "r²SCAN+rVV10", "before_relaxation": {"source": "a calculated one from the Alexandria database", "space_group": "C2/m", "cell": {"a": 6.199, "b": 10.8, "c": 7.535, "beta": 111.48}, "sites": [["V", "4g", 0, 0.1292, 0], ["S", "4i", 0.1343, 0, 0.2756], ["S", "4i", 0.3295, 0, 0.117], ["Cl", "8j", 0.2262, 0.208, 0.8026]]}}, "notes_on_the_results": {"notes": ["Through its 4 S and 4 Cl, V shares a face with 1 V, and edges with 2 V.", "The strongest bonds, judged by their lengths, form layers, and the shortest contact between those is S–S at 3.48 Å."]}, "run_times": {"relaxation_and_ground_state": ["The learned potential PET-OMat, first guess at the structure, which DFT may not use (10 atoms): 8 s on 4 vCPUs (Intel Xeon).", "r²SCAN+rVV10 single point, 8 runs: from 6 s (10 atoms, 36 k-points, light settings) to 12 s (20 atoms, 18 k-points, spin-polarised, light settings) on 4 vCPUs, summing to 73 s.", "r²SCAN+rVV10 single point, 14 runs (spin-polarised, light settings): from 4 s (20 atoms, 18 k-points) to 12 s (20 atoms, 80 k-points) on 16 vCPUs, summing to 1.7 min.", "r²SCAN+rVV10 relaxation, 9 runs: from 6 s (10 atoms, 48 k-points, 9 steps) to 29 s (20 atoms, 48 k-points, spin-polarised, 9 steps) on 16 vCPUs (Intel Xeon), summing to 2.2 min.", "r²SCAN+rVV10 single point with band energies, 2 runs (20 atoms, 90 k-points, spin-polarised): 22 s (bands at 30 k-points) and 28 s (bands at 80 k-points) on 16 vCPUs (Intel Xeon).", "Together these used 80 vCPU-minutes."]}}